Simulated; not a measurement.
{"step": "Ni(CH2CHCH2)(CH2CHCH)* → Ni(CH2CHCH2)* + CH2CHCH*", "face": "Ni₂Al₃(10-11)", "about": "Part of a network of reactions for the thermal atomic layer deposition of Ni2Al3 on itself. The slab was cut from the crystal at rev-vdW-DF2's lattice (a = 4.023, c = 4.895 Å), and is 8.5 Å thick, with its lowest 56% of atoms held and Al outermost. In rev-vdW-DF2 it had the lowest surface energy of 27 endings of 9 low-index faces that aren't polar, each in its smallest cell, at chemical potentials midway between those of the film's equilibria with its two neighbouring solids. In rev-vdW-DF2's tests of this slab with Cl, CO and an adatom, a finer k-mesh than the energies' moved an energy of adsorption by up to 0.01 eV (0.9%), a wider cell (where the site was the same) by 0.01 eV (0.9%), and more held layers by 0.04 eV (2.9%), where the percentages are of those energies' mean size.", "method": "Plane-wave PAW DFT in our DFT code. rev-vdW-DF2 made the structures and vibrations, from starts that learned potentials proposed, and r²SCAN+rVV10, optB88-vdW and RPBE are single points on those structures. optB88-vdW is close kin to rev-vdW-DF2, so their agreement shows little, and RPBE has no dispersion, so it binds large fragments too weakly. A star marks what is adsorbed. Each fragment is alone in its cell on a clean face, where a film that grows is crowded and rough. Energies are electronic, with no zero-point energy unless they say so. The slab is Al60Ni30, with its lowest 50 atoms held, in a cell of 1.21 nm² by 25 Å, with a dipole correction. Its k-mesh is 2×2 shifted for structures and 3×3 for energies, which are extrapolated from a Gaussian smearing of 0.2 eV. Each energy had a search for lower electronic states. rev-vdW-DF2's also tested for a magnet, and the other methods have spin only where it found one. Wavenumbers are with the slab held still, so by the reduced mass the stretch of a bond to one of its atoms is too low, by up to about half where that atom is much the lighter. Reactants and products are each at their lowest found, and apart, from runs that aren't among those timed here. Atoms count as bonded within 1.22 times the sum of their covalent radii plus 0.1 Å, and hollows of different stacking aren't told apart.", "search": "The learned potential PET-MAD began 32 scans, and refined the lowest, which it also tried at 24 other places. Another learned potential climbed from 32 copies of the lowest tops. A second search began from a low pose of Ni(CH2CHCH2)(CH2CHCH)* that DFT had relaxed. DFT tried 7 of the lowest paths, and a lower one may exist. Moves between sites and conformers are taken to be faster than the step. One calculator jumped between all these structures, which is the likely cause of any warning on its trajectory's energy.", "known_errors": ["Against 15 barriers of small molecules on Ru, Rh, Ir and NiAl, derived from measurements (three are those of functionals that match molecular beams, one of them RPBE), the mean absolute error was 0.41 eV (46% of the mean size) in rev-vdW-DF2, 0.50 (55%) in r²SCAN+rVV10, 0.35 (39%) in optB88-vdW and 0.16 (18%) in RPBE. On average rev-vdW-DF2 put the 7 from the gas 0.56 eV (77%) too low, the 5 splittings on the surface 0.29 eV (31%) too low and the 3 recombinations 0.28 eV (22%) too high. In rev-vdW-DF2, 29 differences between them of over 0.2 eV (0.87 on average) were 58% off, and 86% had the right sign. So rev-vdW-DF2 missed our pass mark (0.2 eV and 25%, with differences under 50% off and 85% right in sign). RPBE met it. Trends between faces are barely tested. No measured case had a halogen, a precursor or a large ligand, or was on Mo or a silicide.", "In all 26 whole reactions that were checked against tabulated enthalpies (of metal halides, carbonyls and RuO₄), all four methods put the way from the gaseous precursor to the film too far uphill, by a mean 1.6 to 1.9 eV a molecule (47% to 57% of the mean size). Their spread doesn't show this error, and how it's shared among the steps is unknown.", "A random 162 steps were searched again on PET-MAD alone, about three times as hard and from another seed. In rev-vdW-DF2 its top was over 0.1 eV lower (about 14% of a typical barrier) in 24, and that much higher in 11. Only 10 of the lower ones were converged saddles that lead to the products, and those were at most 0.5 eV lower.", "As a test of the program alone, VASP made r²SCAN+rVV10 single points on the same structures for 1099 steps of smaller fragments without spin. Its barriers differed from our DFT code's by a mean 0.004 eV (0.6% of their mean size), and by at most 0.03."], "outcome": "The top is a saddle that was converged on DFT's forces, with a negative curvature along its mode. DFT relaxations from its two sides gave the structures before and after it. Those could stop at 0.05 eV/Å, so either may be a shelf and no true minimum.", "top_above_the_reactants_eV": {"rev-vdW-DF2": 0.43, "r²SCAN+rVV10": 0.48, "optB88-vdW": 0.38, "RPBE": 0.46, "range": "0.10 eV, 23% of their mean size (0.10 eV without RPBE)"}, "reaction_energy_eV": {"rev-vdW-DF2": -0.05, "r²SCAN+rVV10": -0.06, "optB88-vdW": -0.07, "RPBE": -0.16, "range": "0.11 eV, of values near zero (0.02 eV without RPBE)", "signs": "agree"}, "rates": {"about": "By transition-state theory, at kT/h over the highest in free energy of the top and the two sides, with no tunnelling, diffusion or count of equivalent paths. Where two fragments meet, a constant is per site, and is to be multiplied by both coverages. The adsorbate's atoms vibrate harmonically on a rigid slab, with imaginary modes and those under 50 cm⁻¹ raised to that, which understates the entropy of what is loosely bound.", "°C": [200, 300, 400], "forward": {"rev-vdW-DF2_zero_point_change_to_the_top_eV": -0.01, "rev-vdW-DF2_prefactor_over_the_top_at_300_°C_per_s": "2.3e+13", "log10_rate_constant_per_s": {"rev-vdW-DF2": [8.8, 9.7, 10.3], "r²SCAN+rVV10": [8.3, 9.2, 9.9], "optB88-vdW": [9.3, 10.1, 10.6], "RPBE": [8.5, 9.4, 10.0], "range": [1.0, 0.9, 0.7], "range_without_RPBE": [1.0, 0.9, 0.7]}}, "backward": {"rev-vdW-DF2_zero_point_change_to_the_top_eV": -0.01, "rev-vdW-DF2_prefactor_over_the_top_at_300_°C_per_s": "3.8e+12", "log10_rate_constant_per_s": {"rev-vdW-DF2": [7.6, 8.5, 9.1], "r²SCAN+rVV10": [7.0, 8.0, 8.7], "optB88-vdW": [7.9, 8.7, 9.3], "RPBE": [6.1, 7.3, 8.1], "range": [1.8, 1.4, 1.2], "range_without_RPBE": [0.9, 0.7, 0.6]}}}, "in_rev-vdW-DF2": {"apart": {"Ni(CH2CHCH2)(CH2CHCH)*": "Ni to 4 Al; C to 1 Al (×4)", "Ni(CH2CHCH2)*": "Ni to 4 Al; C to 1 Al", "CH2CHCH*": "C to 2 Al; C to 1 Al (×2)"}, "along_the_path": {"before": {"eV_against_the_top_on_the_structures_mesh": -0.07, "parting_Ni1–C10_Å": 2.16, "bonded": "Ni to 4 Al; C to 1 Al (×2)"}, "top": {"eV_against_the_top_on_the_structures_mesh": 0.0, "parting_Ni1–C10_Å": 2.67, "bonded": "Ni to 4 Al; C to 1 Al (×2)"}, "after": {"eV_against_the_top_on_the_structures_mesh": -0.02, "parting_Ni1–C10_Å": 2.95, "bonded": "Ni to 4 Al; C to 2 Al; C to 1 Al"}}, "at_the_top": {"bonds_to_the_slab_Å": {"Ni1–Al(s)": [2.37, 2.38, 2.39, 2.41], "C10–Al(s)": [2.03], "C14–Al(s)": [2.09]}, "own_bonds_Å": {"Ni1–C2": 2.11, "Ni1–C5": 2.0, "C2–C5": 1.41, "Ni1–C7": 2.12, "C5–C7": 1.42, "C10–C12": 1.38, "C12–C14": 1.46}, "bader_charge_e": -3.17, "bader_charges_e": {"Ni1": -1.47, "C2": -0.16, "C5": -0.09, "C7": -0.18, "C10": -0.79, "C12": -0.04, "C14": -0.56}, "work_function_eV": {"clean": 3.87, "with_it": 3.84}, "largest_move_of_a_slab_atom_Å": 0.38, "wavenumbers_cm-1": "41 51 87 99 141 157 160 178 187 285 311 339 366 400 406 497 532 648 701 725 744 837 849 883 906 949 965 983 988 1037 1166 1191 1212 1266 1378 1396 1443 1444 1472 2892 2949 2973 3006 3009 3022 3050 3094 3100", "structure_Å": "Ni1 0.00 0.00 1.49; C2 1.35 0.28 3.09; H3 1.87 1.21 2.85; H4 2.00 -0.53 3.45; C5 -0.01 0.28 3.47; H6 -0.39 -0.60 4.00; C7 -0.96 1.20 2.95; H8 -2.00 1.09 3.26; H9 -0.66 2.23 2.72; C10 -0.84 -2.50 1.91; H11 0.09 -2.87 2.36; C12 -2.01 -2.77 2.60; H13 -1.99 -3.52 3.41; C14 -3.30 -2.20 2.26; H15 -3.27 -1.09 2.22; H16 -4.12 -2.52 2.92; Al(s) -1.69 0.97 0.11; Al(s) 1.67 -0.98 0.07; Al(s) 0.93 1.58 -0.02; Al(s) -0.94 -1.64 0.08; Al(s) -3.79 -2.45 0.24"}}, "doubts": ["Some of these results are doubtful; see the notes after them."], "notes_on_the_results": {"doubts": ["On a rigid slab the saddle has no imaginary mode, so its lowest one is left out of the rates."]}, "run_times": ["a search for a fragment's poses with the learned potential PET-MAD (106 atoms): 1,167 s on 16 vCPUs (AMD EPYC).", "a search for a step's saddles with the learned potential PET-MAD, 2 runs (106 atoms): 818 to 1,373 s each on 16 vCPUs (AMD EPYC, Intel Xeon).", "rev-vdW-DF2 search for a saddle and its ends in our DFT code, with the learned potential PET-MAD choosing the steps, 3 runs (106 atoms): 840 to 2,173 s each on 16 vCPUs (Intel Xeon).", "rev-vdW-DF2 relaxation of a slab in our DFT code (90 atoms): 31 s on 16 vCPUs (AMD EPYC).", "rev-vdW-DF2 single point on a slab in our DFT code, with a search for lower electronic states, 3 runs (90 to 106 atoms): 43 to 650 s each on 16 vCPUs (AMD EPYC, Intel Xeon).", "r²SCAN+rVV10 single point on a slab in our DFT code, with a search for lower electronic states, 2 runs (90 to 106 atoms): 122 to 135 s each on 16 vCPUs (AMD EPYC).", "optB88-vdW single point on a slab in our DFT code, with a search for lower electronic states, 2 runs (90 to 106 atoms): 32 to 51 s each on 16 vCPUs (AMD EPYC).", "RPBE single point on a slab in our DFT code, with a search for lower electronic states, 2 runs (90 to 106 atoms): 42 to 58 s each on 16 vCPUs (AMD EPYC, Intel Xeon).", "searches for saddles and their ends with a learned potential, and not DFT (106 atoms): 30 s on one shared H100.", "rev-vdW-DF2 force constants of an adsorbate by finite differences in our DFT code, 3 runs (106 atoms): 380 to 1,612 s each on 16 vCPUs (AMD EPYC, Intel Xeon)."]}